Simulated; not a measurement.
{"material": "amorphous SiO₂/largely crystalline HfO₂ with an oxide layer of 75% Ag and 25% C", "family": "dipole layers between amorphous silica and largely crystalline hafnia", "design": {"dopant": "C", "codopant": "Ag", "share": 75}, "added_cations_1e14_per_cm2": {"Ag": 5.44, "C": 1.81}, "method": "Learned potentials made this structure. NEP89 quenched the two films, and PET-MAD relaxed them, and then, with every mass set to 25 u, melted the middle of the stack at 5000 K, held it at 3200 K for 4.5 ps, cooled it to 1400 K in 9 ps and then to 100 K, and relaxed it. r²SCAN at 500 eV (PAW, Γ point, dipole correction) then relaxed it for up to 12 steps, towards 0.12 eV/Å. Atoms tagged 0 stayed where the potentials put them, and those tagged 2 moved as one body. The undoped stacks' and crystalline oxides' values were calculated beforehand in the DFT code, with the same PAW files. A threshold shift is the vacuum step of a blank, which is the same stack with a layer of HfO₂, less this stack's. In trials with C alone, no chain of bonds joined the silica to the hafnia in 12 of 16 cells. The shift of such a cell is that of two separate faces with the oxide between them, and not of a bonded gate stack. About half of the carbon was free CO₂.", "check_against_measurements": "This method missed its check: for six elements, differences between mean shifts were 0.32 V off, where 0.25 was allowed and predicting no change gives 0.44. That supports a large change's direction, and not its size. The other quantities are unchecked. No measured shift was compared for Ag. No measured shift was compared for C.", "limits": "There is no silicon channel, gate metal or fixed charge, and the layer was put at the interface by hand. The potentials have no explicit long-range electrostatics. PET-MAD's energies favour large dipoles more than r²SCAN's do, so it probably exaggerates differences between layers. The slab's free faces can set its gap. The melt's height is fixed by an assumed volume for each oxide, which the added thickness mostly repeats.", "note": "This is one small glass. Its step scatters from glass to glass by 0.6 to 1.2 V, depending on the layer, so only the mean of many is a prediction. A state's shares are as the DFT code divides it among the atoms, and another division would give other shares.", "zero_of_the_shifts": "The blank only adds HfO₂ to HfO₂, which should shift nothing, yet its vacuum step lies 0.26 ± 0.05 V from that of the stack with no layer, for an unknown cause. So the zero of these shifts is unsure by about that much, and those from the blank were mostly more negative than the measured ones.", "threshold_shift_of_all_cells_V": {"mean": -0.906, "standard_error": 0.093, "cells": 125, "mean_from_the_stack_with_no_layer": -0.631}, "r2SCAN": {"vacuum_step_hafnia_less_silica_eV": 0.415, "slab_gap_eV": 1.882, "highest_filled_state_shares": {"O": 0.48, "Si": 0.0, "Hf": 0.02, "Ag": 0.49, "C": 0.0}, "lowest_empty_state_shares": {"O": 0.43, "Si": 0.04, "Hf": 0.02, "Ag": 0.49, "C": 0.02}, "threshold_shift_V": -2.414, "largest_force_left_eV_per_angstrom": 0.224, "dopants": {"Ag": {"effective_coordination_number": 2.6, "oxygen_bond_angstrom": 2.267, "share_of_its_oxygens_on_Si": 0.0, "share_of_its_oxygens_on_Hf": 0.73}, "C": {"effective_coordination_number": 2.5, "oxygen_bond_angstrom": 1.226, "share_of_its_oxygens_on_Si": 0.0, "share_of_its_oxygens_on_Hf": 0.2}}, "Si_O_Si_bridges": 48, "oxygens_on_one_Si": 0, "O_O_bonds": 0}, "HSE06_on_that_structure": {"vacuum_step_hafnia_less_silica_eV": 0.493, "slab_gap_eV": 2.883}, "structure_from_the_learned_potentials": {"cell_angstrom": [10.5, 10.5, 29.0], "elements": "O O O O Si O O Si O O O Si O O Si O O Si O O O O O O O O O O Si O Si O Si O O Si O Si O O O O Si O Si O O Si O O Si Si Si O O Si O O O O O Si Si O Si Si O Si Si Si O O O O O O O O O O O Hf Hf O Hf Hf O O O O O O O O O O O O O Hf O Hf O Hf O O O Hf O O O O Hf O O O O O Hf O Hf O Hf Hf Hf Hf Hf Hf Hf Hf O O O Hf Hf O O Hf O O O Hf O Hf Ag O O O Ag Ag Ag O O Ag C O O Ag C", "tags": "101111010100111100110011010010011000100010010101010101110000000101001001112111112221212111222121222222121211122211112212112111112122122222221112111111111111111", "positions_angstrom": [[1.304, 1.922, 9.94], [8.316, 8.392, 5.436], [6.649, 5.603, 10.942], [1.285, 0.356, 12.069], [1.434, 1.899, 11.568], [8.769, 4.722, 12.232], [6.318, 6.711, 5.257], [4.418, 2.392, 11.579], [1.421, 1.264, 5.511], [6.602, 0.586, 10.146], [6.534, 1.057, 5.936], [5.37, 5.598, 5.949], [4.505, 9.424, 10.347], [4.818, 3.964, 11.711], [8.536, 8.868, 11.504], [0.198, 2.823, 12.109], [9.181, 1.003, 5.577], [1.27, 0.757, 8.808], [7.742, 10.107, 12.256], [8.153, 2.154, 11.747], [0.269, 9.429, 5.712], [5.67, 9.144, 5.744], [8.122, 7.425, 12.16], [3.285, 7.436, 9.124], [2.613, 5.385, 7.552], [4.39, 5.074, 9.506], [7.86, 4.992, 8.113], [8.038, 2.604, 7.294], [5.051, 5.383, 10.945], [3.978, 0.631, 5.712], [2.709, 4.539, 6.168], [9.101, 6.168, 10.074], [3.646, 8.047, 10.592], [3.137, 3.019, 6.465], [5.168, 0.045, 8.009], [8.206, 8.943, 8.336], [1.128, 9.862, 9.621], [0.126, 0.5, 6.095], [1.202, 4.577, 5.576], [2.591, 0.856, 7.881], [2.883, 2.359, 12.141], [9.595, 8.329, 7.758], [6.825, 8.054, 6.018], [4.41, 6.836, 11.408], [2.78, 1.459, 6.38], [4.301, 1.618, 10.126], [8.992, 4.563, 5.774], [8.143, 5.996, 11.383], [10.44, 6.802, 5.783], [5.641, 1.548, 12.358], [10.389, 5.257, 6.256], [1.087, 9.493, 11.202], [3.793, 6.082, 8.393], [10.146, 8.938, 11.673], [9.391, 3.628, 9.911], [7.035, 0.982, 11.655], [3.939, 5.173, 5.28], [8.042, 10.459, 7.771], [7.034, 8.044, 7.647], [0.086, 0.824, 7.707], [4.993, 6.322, 7.35], [9.786, 8.22, 6.142], [7.77, 4.099, 6.764], [8.154, 8.885, 9.937], [9.235, 4.966, 8.983], [5.095, 0.269, 9.603], [6.305, 4.276, 6.105], [5.329, 0.082, 6.386], [9.261, 3.318, 11.503], [7.97, 1.132, 6.659], [10.423, 5.112, 7.891], [2.294, 8.434, 11.427], [7.134, 7.078, 19.712], [9.847, 5.314, 18.128], [5.74, 7.1, 23.689], [4.187, 5.339, 14.97], [3.401, 3.648, 16.208], [7.162, 3.572, 19.698], [4.604, 0.09, 20.063], [2.571, 0.12, 15.696], [8.503, 1.849, 21.926], [1.783, 8.846, 23.315], [4.369, 0.097, 22.216], [7.351, 5.337, 17.87], [9.616, 3.599, 22.215], [6.037, 5.323, 19.579], [5.781, 5.343, 21.733], [9.886, 0.083, 20.122], [7.362, 1.707, 17.963], [2.096, 5.513, 17.966], [8.182, 7.095, 23.741], [2.93, 0.096, 23.739], [3.254, 5.347, 21.927], [9.9, 8.964, 18.105], [0.489, 7.098, 23.687], [1.914, 7.103, 19.956], [5.74, 3.596, 23.69], [0.532, 8.845, 21.73], [2.93, 3.596, 23.743], [1.782, 5.346, 23.315], [8.181, 0.096, 23.739], [7.035, 8.845, 23.316], [2.146, 1.774, 18.046], [1.783, 1.844, 23.315], [1.901, 0.076, 19.892], [0.531, 5.347, 21.729], [9.866, 1.767, 18.158], [0.757, 8.838, 19.606], [4.637, 7.11, 20.1], [3.253, 1.848, 21.926], [8.505, 8.846, 21.926], [8.502, 5.348, 21.925], [8.614, 7.136, 18.231], [4.613, 1.793, 18.104], [2.152, 8.814, 18.043], [9.871, 7.125, 19.981], [8.181, 3.598, 23.742], [5.781, 1.838, 21.733], [3.332, 7.119, 18.534], [0.53, 1.838, 21.731], [3.359, 3.545, 18.295], [7.416, 8.945, 18.012], [7.033, 1.845, 23.317], [6.023, 8.835, 19.576], [3.33, 0.076, 18.47], [0.747, 5.359, 19.592], [0.776, 1.86, 19.596], [8.655, 3.559, 18.25], [4.368, 3.598, 22.219], [5.991, 1.846, 19.578], [2.93, 7.096, 23.74], [5.781, 8.844, 21.732], [1.902, 3.634, 19.734], [9.619, 0.097, 22.214], [7.033, 5.346, 23.317], [3.253, 8.846, 21.926], [0.49, 3.598, 23.685], [4.368, 7.098, 22.216], [5.741, 0.098, 23.688], [0.489, 0.097, 23.687], [9.886, 3.583, 20.026], [8.591, 0.091, 18.562], [8.831, 3.38, 16.129], [9.619, 7.097, 22.214], [9.032, 9.26, 15.583], [4.632, 3.566, 20.022], [0.315, 0.338, 15.202], [2.032, 4.837, 14.897], [0.635, 6.41, 16.243], [8.566, 5.35, 15.162], [5.974, 5.229, 16.174], [7.135, 0.101, 19.953], [8.941, 7.215, 16.172], [0.339, 3.714, 15.546], [1.447, 0.229, 15.458], [4.613, 8.835, 18.125], [4.583, 5.392, 18.173], [7.421, 1.763, 15.668], [3.222, 4.621, 15.361]]}, "structure_after_r2SCAN": {"cell_angstrom": [10.5, 10.5, 29.0], "elements": "O O O O Si O O Si O O O Si O O Si O O Si O O O O O O O O O O Si O Si O Si O O Si O Si O O O O Si O Si O O Si O O Si Si Si O O Si O O O O O Si Si O Si Si O Si Si Si O O O O O O O O O O O Hf Hf O Hf Hf O O O O O O O O O O O O O Hf O Hf O Hf O O O Hf O O O O Hf O O O O O Hf O Hf O Hf Hf Hf Hf Hf Hf Hf Hf O O O Hf Hf O O Hf O O O Hf O Hf Ag O O O Ag Ag Ag O O Ag C O O Ag C", "tags": "101111010100111100110011010010011000100010010101010101110000000101001001112111112221212111222121222222121211122211112212112111112122122222221112111111111111111", "positions_angstrom": [[1.324, 1.926, 9.924], [8.316, 8.392, 5.436], [6.669, 5.591, 10.871], [1.347, 0.344, 12.033], [1.455, 1.896, 11.552], [8.786, 4.709, 12.156], [6.318, 6.711, 5.257], [4.436, 2.401, 11.571], [1.421, 1.264, 5.511], [6.6, 0.57, 10.143], [6.534, 1.057, 5.936], [5.37, 5.598, 5.949], [4.485, 9.442, 10.337], [4.851, 3.967, 11.698], [8.543, 8.874, 11.503], [0.194, 2.784, 12.076], [9.181, 1.003, 5.577], [1.27, 0.757, 8.808], [7.755, 10.114, 12.242], [8.156, 2.149, 11.667], [0.269, 9.429, 5.712], [5.67, 9.144, 5.744], [8.113, 7.424, 12.108], [3.301, 7.446, 9.104], [2.613, 5.385, 7.552], [4.385, 5.074, 9.503], [7.86, 4.992, 8.113], [8.038, 2.604, 7.294], [5.07, 5.39, 10.937], [3.978, 0.631, 5.712], [2.709, 4.539, 6.168], [9.115, 6.183, 10.043], [3.657, 8.047, 10.583], [3.137, 3.019, 6.465], [5.168, 0.045, 8.009], [8.206, 8.943, 8.336], [1.13, 9.861, 9.607], [0.126, 0.5, 6.095], [1.202, 4.577, 5.576], [2.591, 0.856, 7.881], [2.898, 2.377, 12.118], [9.595, 8.329, 7.758], [6.825, 8.054, 6.018], [4.464, 6.861, 11.372], [2.78, 1.459, 6.38], [4.32, 1.638, 10.109], [8.992, 4.563, 5.774], [8.152, 5.993, 11.352], [10.44, 6.802, 5.783], [5.649, 1.55, 12.35], [10.389, 5.257, 6.256], [1.103, 9.477, 11.187], [3.793, 6.082, 8.393], [10.154, 8.954, 11.662], [9.419, 3.617, 9.872], [7.046, 0.979, 11.647], [3.939, 5.173, 5.28], [8.042, 10.459, 7.771], [7.034, 8.044, 7.647], [0.086, 0.824, 7.707], [4.993, 6.322, 7.35], [9.786, 8.22, 6.142], [7.77, 4.099, 6.764], [8.175, 8.902, 9.929], [9.235, 4.966, 8.983], [5.096, 0.275, 9.605], [6.305, 4.276, 6.105], [5.329, 0.082, 6.386], [9.272, 3.301, 11.466], [7.97, 1.132, 6.659], [10.423, 5.112, 7.891], [2.296, 8.406, 11.407], [6.332, 7.262, 18.97], [9.032, 5.501, 17.376], [4.94, 7.308, 22.916], [3.392, 5.453, 14.1], [2.65, 3.785, 15.402], [6.351, 3.804, 18.933], [3.823, 0.309, 19.289], [2.418, 0.375, 15.101], [7.702, 2.056, 21.154], [0.982, 9.053, 22.543], [3.569, 0.304, 21.443], [6.516, 5.572, 17.082], [8.816, 3.806, 21.443], [5.217, 5.538, 18.806], [4.98, 5.551, 20.96], [9.089, 0.288, 19.34], [6.552, 1.922, 17.231], [1.288, 5.703, 17.173], [7.382, 7.302, 22.969], [2.13, 0.304, 22.967], [2.453, 5.554, 21.155], [9.116, 9.198, 17.326], [-0.311, 7.306, 22.915], [1.104, 7.309, 19.161], [4.94, 3.804, 22.918], [-0.268, 9.052, 20.958], [2.13, 3.804, 22.97], [0.982, 5.554, 22.542], [7.381, 0.303, 22.967], [6.234, 9.053, 22.544], [1.342, 1.966, 17.254], [0.982, 2.052, 22.543], [1.113, 0.282, 19.128], [-0.27, 5.554, 20.956], [9.07, 1.971, 17.391], [-0.038, 9.059, 18.835], [3.828, 7.308, 19.316], [2.453, 2.055, 21.154], [7.704, 9.053, 21.154], [7.702, 5.555, 21.153], [7.807, 7.351, 17.488], [3.829, 2.014, 17.315], [1.346, 9.04, 17.251], [9.067, 7.354, 19.195], [7.381, 3.805, 22.97], [4.98, 2.046, 20.961], [2.523, 7.332, 17.759], [-0.27, 2.045, 20.959], [2.554, 3.753, 17.522], [6.628, 9.126, 17.299], [6.233, 2.052, 22.545], [5.233, 9.034, 18.822], [2.557, 0.283, 17.716], [-0.066, 5.552, 18.819], [-0.027, 2.06, 18.822], [7.845, 3.739, 17.501], [3.567, 3.805, 21.447], [5.192, 2.061, 18.82], [2.13, 7.304, 22.968], [4.981, 9.052, 20.96], [1.1, 3.838, 18.943], [8.819, 0.305, 21.441], [6.233, 5.554, 22.545], [2.453, 9.054, 21.153], [-0.31, 3.806, 22.912], [3.568, 7.306, 21.444], [4.94, 0.305, 22.916], [-0.311, 0.304, 22.915], [9.094, 3.778, 19.262], [7.769, 0.305, 17.796], [7.963, 3.511, 15.414], [8.818, 7.305, 21.441], [9.406, 9.194, 14.973], [3.816, 3.777, 19.237], [0.148, 0.704, 14.712], [1.239, 4.908, 14.078], [-0.099, 6.536, 15.455], [7.809, 5.519, 14.596], [5.139, 5.389, 15.347], [6.338, 0.313, 19.198], [8.246, 7.44, 15.427], [-0.449, 3.784, 14.918], [1.283, 0.565, 14.936], [3.82, 9.036, 17.371], [3.773, 5.6, 17.379], [5.861, 2.68, 15.117], [2.433, 4.728, 14.528]]}, "run_times": ["melt and quench of 2 cells with the learned potential PET-MAD, 64 runs (159 atoms): 2,135 to 7,452 s each on 4 vCPUs (AMD EPYC, Intel Xeon).", "r²SCAN relaxation, 126 runs (159 atoms): 114 to 886 s each on 16 vCPUs (AMD EPYC, Intel Xeon).", "HSE06 single point, 4 runs (159 atoms): 567 to 666 s each on 16 vCPUs (AMD EPYC, Intel Xeon)."]}